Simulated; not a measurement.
{"formula": "V3Sb", "space_group": "Pm-3n", "property": "surface energy and work function", "of": {"face": "(2 1 1)", "termination": "V, with VSb at 0.50 Å beneath it as cut"}, "method": {"name": "r²SCAN on a slab", "program": "dft", "known_error": "In our r²SCAN tests, work functions were 0.2 eV too low on average and up to 0.7 (37 faces of 16 crystals), and five elements' mean surface energies within 21% of measurement; compounds' are untested."}, "notes": ["The surface stress is rough: in our test on one face of a metal, it went from 0.8 to 1.9 N/m with the mesh and the thickness.", "The cut breaks 33.9 V–V (2.45 to 3.00 Å) and 27.2 V–Sb (2.74 Å) bonds per nm², for the two new faces together.", "The slab is bare and stoichiometric. A learned potential (PET-OMat) chose its cut and starting positions, from which r²SCAN relaxed it. A reconstruction may have been missed, and no other thickness was tried.", "The values leave out spin–orbit coupling."], "values": {"surface_energy_J_per_m2": 2.16, "work_function_eV": 4.04, "tensile_surface_stress_averaged_over_directions_N_per_m": 2.0, "outer_atoms_move_out_from_slab_middle_A": {"V": -0.33}}, "structure": {"cell": {"a": 4.905}, "sites": [["V", "6c", 0.25, 0, 0.5], ["Sb", "2a", 0, 0, 0]], "relaxed_in": "r²SCAN", "starting_structure": "a measured one from the Crystallography Open Database", "slab": {"atoms": 48, "thickness_A": 12.0, "surface_cell": {"a": 6.94, "b": 8.5, "gamma": 90.0}}}, "ground_state": {"method": "r²SCAN", "program": "dft", "energy_above_hull_meV_per_atom": 0, "magnetic_order": "none"}, "run_times": {"this_property": ["The learned potential PET-OMat, first guess at the structure, which DFT may not use (8 atoms): 7 s on 4 vCPUs (AMD EPYC).", "The learned potential PET-OMat, screening and relaxations of candidate slabs, 3 runs (at most 112 atoms): from 38 s (1 face) to 2.8 min (8 faces) on 16 vCPUs (AMD EPYC), summing to 4.2 min.", "r²SCAN relaxation in a fixed cell, 2 runs (cell with vacuum, 7 steps): 64 s (24 atoms, 48 k-points) and 91 s (48 atoms, 30 k-points) on 16 vCPUs.", "r²SCAN relaxation in a fixed cell (24 atoms, 64 k-points, cell with vacuum, 7 steps): 5 s on one H100 GPU.", "r²SCAN relaxation in a fixed cell, 2 runs (cell with vacuum, 6 steps): 2.5 min (24 atoms, 48 k-points) and 2.9 min (48 atoms, 36 k-points) on 4 vCPUs.", "r²SCAN single point, 3 runs (cell with vacuum): from 30 s (24 atoms, 144 k-points) to 62 s (24 atoms, 96 k-points) on 16 vCPUs (AMD EPYC), summing to 2.4 min.", "r²SCAN single point, 5 runs: from 28 s (8 atoms, 1,824 k-points) to 2.8 min (8 atoms, 1,848 k-points) on 4 vCPUs, summing to 5.6 min.", "r²SCAN single point (48 atoms, 64 k-points, cell with vacuum): 4 s on one H100 GPU.", "Together these used 3.2 vCPU-hours and 9 s of an H100.", "These runs were for 5 cuts of its faces together."]}}